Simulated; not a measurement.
{"formula": "BaMgPt2Sn", "space_group": "I-4m2", "property": "relaxed structure and formation energy", "method": {"name": "r²SCAN", "program": "our DFT code", "known_error": "On alloys and other crystals with few anions or none in our tests, it missed measured formation enthalpies by 0.05 eV per atom and volumes by 1.5% on average. Its competing phases and elements may have used any of our builds. Put on one zero, their energies agreed within 0.13 meV per atom in nine of ten, but about one magnetic run in fifty ended in another state."}, "notes": ["A learned potential took the relaxation's first steps, and DFT finished it. No distortion of lower symmetry was looked for, except any that an order of spins or orbitals brings, so the crystal may be unstable against one.", "The values with spin–orbit coupling rest on a further run, with no atom moved. All the others leave it out. In our tests on six compounds, our DFT code and VASP differed by 0.01 eV per atom on average in the coupling's effect on the formation energy.", "The hull is built from a list of measured and predicted phases of these elements, in the same method. Most of those were relaxed by a learned potential and then loosely by DFT, which in a few left the potential's cell as it was.", "In our tests the cohesive energies of 22 transition metals missed by 0.4 eV per atom on average, and a compound carries its elements' errors in proportion.", "The states at the Fermi level are averaged over about 0.1 eV.", "The formation energy is relative to bcc Ba, hcp Mg, fcc Pt and grey Sn.", "Our list of phases has no other structure of this formula, so none was compared.", "r²SCAN puts grey tin, the reference for Sn, about 0.1 eV per atom too far below white tin, the metal (against the real difference in Mehl et al., arXiv:2010.07168). So a metal's formation energy can be about 0.1 eV too high for each Sn atom, as our fit to measured intermetallics also finds, with a wide scatter. That changes its energy above the hull only where elemental Sn is a competing phase."], "values": {"formation_energy_eV_per_atom": -0.847, "energy_above_hull_meV_per_atom": 95, "cohesive_energy_eV_per_atom": 4.52, "band_gap_eV": 0.0, "states_at_fermi_level_per_eV_per_atom": 0.5, "unenhanced_sommerfeld_coefficient_mJ_per_K2_per_mol_of_atoms": 1.17, "density_g_per_cm3": 9.52, "volume_Å3_per_atom": 23.39, "magnetic_order": "none", "formation_energy_with_spin_orbit_eV_per_atom": -0.815, "band_gap_with_spin_orbit_eV": 0.0, "states_at_fermi_level_with_spin_orbit_per_eV_per_atom": 0.5, "dimensions_of_bonding": 3, "is_polar": false, "nearest_neighbours_Å": {"Mg–Pt": 2.72, "Pt–Sn": 2.72, "Ba–Pt": 3.45}, "neighbours": {"Ba": "8 Pt at 3.45 Å, 4 Mg at 3.68 Å and 4 Sn at 3.68 Å", "Mg": "4 Pt at 2.72 Å, 4 Sn at 3.16 Å and 4 Ba at 3.68 Å [distorted cuboctahedron]", "Pt": "2 Mg at 2.72 Å, 2 Sn at 2.72 Å, 1 Pt at 2.75 Å and 4 Ba at 3.45 Å", "Sn": "4 Pt at 2.72 Å, 4 Mg at 3.16 Å and 4 Ba at 3.68 Å [distorted cuboctahedron]"}, "lowest_mixture_of_other_formulas": [{"formula": "BaPtSn", "space_group": "P2_13", "share_of_atoms": 0.6, "formation_energy_eV_per_atom": -0.963, "structure_is_by_analogy": true}, {"formula": "MgPt", "space_group": "P4/mmm", "share_of_atoms": 0.4, "formation_energy_eV_per_atom": -0.912, "structure_is_by_analogy": true}], "energy_above_that_mixture_meV_per_atom": 95}, "structure": {"cell": {"a": 4.469, "c": 11.712}, "sites": [["Ba", "2a", 0, 0, 0], ["Mg", "2c", 0, 0.5, 0.25], ["Pt", "4e", 0, 0, 0.3827], ["Sn", "2d", 0, 0.5, 0.75]], "relaxed_in": "r²SCAN", "before_relaxation": {"source": "a calculated one from the Alexandria database", "space_group": "I-4m2", "cell": {"a": 4.513, "c": 11.764}, "sites": [["Ba", "2a", 0, 0, 0], ["Mg", "2c", 0, 0.5, 0.25], ["Pt", "4e", 0, 0, 0.3822], ["Sn", "2d", 0, 0.5, 0.75]]}}, "notes_on_the_results": {"notes": ["No lower state came from starting with parallel or opposed spins."]}, "run_times": {"relaxation_and_ground_state": ["The learned potential PET-MAD, first guess at the structure, which DFT may not use (5 atoms): 13 s on 4 vCPUs (Intel Xeon).", "Our DFT code, r²SCAN single point, 11 runs: from 5 s (5 atoms, 75 k-points, spin-polarised) to 13 s (10 atoms, 128 k-points, spin-polarised, light settings) on 4 vCPUs (AMD EPYC), summing to 1.7 min.", "Our DFT code, r²SCAN relaxation (5 atoms, 400 k-points, 4 steps): 10 s on 4 vCPUs (AMD EPYC).", "Our DFT code, r²SCAN single point with band energies (5 atoms, 400 k-points, bands at 172 k-points): 15 s on 4 vCPUs (AMD EPYC).", "Our DFT code, r²SCAN single point with density of states (5 atoms, 147 k-points, 1,176-point k-mesh for the density of states): 9 s on 4 vCPUs (AMD EPYC).", "Our DFT code, r²SCAN+SOC single point with density of states (5 atoms, 147 k-points, 1,176-point k-mesh for the density of states): 18 s on 16 vCPUs (Intel Xeon).", "Together these used 15 vCPU-minutes."]}}